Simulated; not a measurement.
{"formula": "RhAuZn2", "space_group": "P4/mmm", "property": "relaxed structure and formation energy", "method": {"name": "r²SCAN", "program": "dft", "known_error": "On alloys and other crystals with few anions or none in our tests, it missed measured formation enthalpies by 0.05 eV per atom and volumes by 1.5% on average. Its competing phases and elements may have used one too. Put on one zero, their energies agreed within 0.13 meV per atom in nine of ten, but about one magnetic run in fifty ended in another state."}, "notes": ["A learned potential took the relaxation's first steps, and DFT finished it. No distortion of lower symmetry was looked for, except any that an order of spins or orbitals brings, so the crystal may be unstable against one.", "The values with spin–orbit coupling rest on a further run, with no atom moved. All the others leave it out.", "The hull is built from a list of measured and predicted phases of these elements, in the same method. Most of those were relaxed by a learned potential and then loosely by DFT, which in a few left the potential's cell as it was.", "In our tests the cohesive energies of 22 transition metals missed by 0.4 eV per atom on average, and a compound carries its elements' errors in proportion.", "The states at the Fermi level are averaged over about 0.1 eV.", "The formation energy is relative to fcc Rh, fcc Au and hcp Zn."], "structure": {"cell": {"a": 4.056, "c": 3.478}, "sites": [["Rh", "1a", 0, 0, 0], ["Au", "1c", 0.5, 0.5, 0], ["Zn", "2e", 0, 0.5, 0.5]], "relaxed_in": "r²SCAN", "before_relaxation": {"source": "a calculated one from the Open Quantum Materials Database", "space_group": "P4/mmm", "cell": {"a": 4.088, "c": 3.547}, "sites": [["Rh", "1a", 0, 0, 0], ["Au", "1c", 0.5, 0.5, 0], ["Zn", "2e", 0, 0.5, 0.5]]}}, "values": {"formation_energy_eV_per_atom": -0.406, "energy_above_hull_meV_per_atom": 0, "cohesive_energy_eV_per_atom": 3.36, "band_gap_eV": 0.0, "states_at_fermi_level_per_eV_per_atom": 0.17, "unenhanced_sommerfeld_coefficient_mJ_per_K2_per_mol_of_atoms": 0.41, "density_g_per_cm3": 12.49, "volume_Å3_per_atom": 14.31, "magnetic_order": "none", "formation_energy_with_spin_orbit_eV_per_atom": -0.415, "band_gap_with_spin_orbit_eV": 0.0, "states_at_fermi_level_with_spin_orbit_per_eV_per_atom": 0.18, "dimensions_of_bonding": 3, "is_polar": false, "nearest_neighbours_Å": {"Au–Zn": 2.67, "Rh–Zn": 2.67}, "neighbours": {"Rh": "8 Zn at 2.67 Å and 4 Au at 2.87 Å [cuboctahedron]", "Au": "8 Zn at 2.67 Å and 4 Rh at 2.87 Å [cuboctahedron]", "Zn": "4 Rh at 2.67 Å, 4 Au at 2.67 Å and 4 Zn at 2.87 Å [cuboctahedron]"}, "shortest_distances_of_other_pairs_Å": {"Rh–Rh": 3.48, "Au–Au": 3.48}, "lowest_mixture_of_other_formulas": [{"formula": "Rh2AuZn3", "space_group": "Cmmm", "share_of_atoms": 0.75, "formation_energy_eV_per_atom": -0.436, "structure_is_by_analogy": true}, {"formula": "AuZn", "space_group": "P2_13", "share_of_atoms": 0.25, "formation_energy_eV_per_atom": -0.232, "structure_is_by_analogy": true}], "energy_above_that_mixture_meV_per_atom": -20}, "notes_on_the_results": {"notes": ["The AuZn in the mixture lies 10 meV per atom below a measured form, which is in space group Pm-3m (COD 1510322).", "Another structure of this formula, one from the Materials Project in space group Fm-3m, lies 60 meV per atom above the crystal.", "The relaxed crystal is itself among the listed phases, one from OQMD.", "No lower state came from starting with parallel spins."]}, "run_times": {"relaxation_and_ground_state": ["The learned potential PET-MAD, first guess at the structure, which DFT may not use (4 atoms): 11 s on 4 vCPUs (AMD EPYC).", "r²SCAN single point, 4 runs (4 atoms): from 7 s (144 k-points, spin-polarised) to 8 s (504 k-points, spin-polarised, light settings) on 4 vCPUs (AMD EPYC), summing to 29 s.", "r²SCAN relaxation (4 atoms, 686 k-points, 5 steps): 13 s on 4 vCPUs (AMD EPYC).", "r²SCAN relaxation (4 atoms, 3,718 k-points, 5 steps): 13 s on 16 vCPUs (AMD EPYC).", "r²SCAN single point with band energies (4 atoms, 768 k-points, bands at 328 k-points): 10 s on 4 vCPUs (AMD EPYC).", "r²SCAN single point with density of states (4 atoms, 2,662 k-points): 21 s on 4 vCPUs (AMD EPYC).", "r²SCAN+SOC single point with density of states (4 atoms, 2,662 k-points): 19 s on 16 vCPUs (AMD EPYC).", "Together these used 14 vCPU-minutes."]}}